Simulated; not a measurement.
{"formula": "MnSi", "space_group": "P2_13", "property": "relaxed structure and ground state", "method": {"name": "r²SCAN", "program": "VASP 6.6.1", "in_general": "The crystal is relaxed with density functional theory in VASP, a plane-wave PAW code, using r²SCAN, a meta-GGA functional, with spin. DFT starts from a learned potential's guess (PET-MAD or PET-OMat) where that lies near the starting structure, and from the starting structure too where the guess goes far. A few collinear magnetic orders are tried wherever a moment survives, and the relaxation keeps the starting symmetry unless such an order lowers it. All this is at 0 K, for perfectly ordered crystals, without zero-point energy, spin–orbit coupling, a Hubbard U or long-range dispersion forces. VASP gives the energies, forces and stresses, and our own optimiser moves the atoms and the cell, with the stress corrected for the finite cutoff.", "caveats": ["In our tests r²SCAN made most magnetic metals' net moments too large, a few by over half. A weak moment can be several times too large, and even a large one may not be real."]}, "notes": ["In our tests r²SCAN made most magnetic metals' net moments too large, a few by over half. A weak moment can be several times too large, and even a large one may not be real."], "structure": {"cell": {"a": 4.558}, "sites": [["Mn", "4a", 0.1109, 0.1109, 0.1109], ["Si", "4a", 0.4047, 0.4047, 0.4047]], "relaxed_in": "r²SCAN", "starting_structure": "a measured one from the Crystallography Open Database", "before_relaxation": {"space_group": "P2_13", "cell": {"a": 4.556}, "sites": [["Mn", "4a", 0.1119, 0.1119, 0.1119], ["Si", "4a", 0.4038, 0.4038, 0.4038]]}}, "values": {"volume_Å3_per_atom": 11.84, "density_g_per_cm3": 5.82, "formation_energy_eV_per_atom": -0.323, "cohesive_energy_eV_per_atom": 4.27, "band_gap_eV": 0.0, "magnetic_order": "ferromagnetic", "net_spin_moment_μB_per_formula_unit": 2.03, "largest_atomic_spin_moment_μB": 2.19}, "measured": ["Measured at an unlisted temperature: a = 4.556 Å (Jørgensen and Rasmussen, Powder Diffraction, 1991; COD 9013972). The relaxed volume is 0.1% larger. In the measured cell, the relaxed fractional coordinates put every atom within 0.01 Å of its measured place."], "notes_on_the_results": {"notes": ["Relaxed MnSi: space group P2_13, 8 atoms in the primitive cell, 11.84 Å³ per atom, 5.82 g/cm³", "Neighbours: Mn has 7 Si (1 at 2.32, 3 at 2.40 and 3 at 2.53 Å) and 6 Mn at 2.80 Å. Si has 7 Mn (1 at 2.32, 3 at 2.40 and 3 at 2.53 Å). The shortest Si–Si distance is 2.82 Å.", "Formation energy: −0.323 eV per atom, from antiferromagnetic δ-Mn (space group Im-3m, lower in r²SCAN than its usual form) and Si (space group Fd-3m).", "Cohesive energy: 4.27 eV per atom, from free atoms. The elements' own are Mn 3.23, Si 4.67.", "Magnetism: ferromagnetic, with a net moment of 2.03 μB per formula unit (μ₀M = 0.997 T). The moments within atomic spheres, whose radii are about 0.4 of each atom's shortest bond and so grow with it, are Mn 2.19, Si −0.13 μB.", "This is the lowest state found from 13 collinear starts (one more did not converge). On the structure relaxed from parallel spins, rougher runs with fewer k-points give the states these energies in meV per Mn, by the share of Mn–Mn pairs that are opposed: parallel, 0; 1/3 at 2.80 Å and 2/3 at 4.40 Å, +69; 1/3 at 2.80 Å and 1/3 at 4.40 Å, +82; half at 2.80 Å and half at 4.40 Å (2.1 μB on only 3/4 of the Mn), +125. With each relaxed and with the full k-points, the best other state lies 59 meV per Mn higher. The list leaves out further states, from +174 up.", "Band gap (r²SCAN): none, so it is a metal. Its electrons could fill whole bands, but these overlap the next by at least 1.54 eV. The density of states at the Fermi level, averaged over about 0.1 eV, is 0.25 per eV per atom. Its spin polarisation is 67%, in favour of the minority spin."]}, "run_times": {"this_calculation": ["VASP, r²SCAN single point, 9 runs (8 atoms): from 66 s (250 k-points, light settings) to 4.6 min (432 k-points, spin-polarised) on 4 vCPUs (AMD EPYC), summing to 25 min.", "VASP, r²SCAN single point, 9 runs (16 atoms, spin-polarised): from 5.7 min to 65 min (both of those: 128 k-points, light settings) on 16 vCPUs, summing to 2.7 h.", "The learned potential PET-OMat, finite-difference Hessian to precondition DFT's relaxation, 3 runs: from 8 s to 14 s (both of those: 8 atoms) on 4 vCPUs (Intel Xeon), summing to 31 s.", "VASP, r²SCAN relaxation, 3 runs (spin-polarised): from 4.0 min (8 atoms, 250 k-points, 4 steps) to 14 min (16 atoms, 120 k-points, 3 steps) on 16 vCPUs (Intel Xeon), summing to 25 min.", "VASP, r²SCAN single point, with its SCF unconverged, 2 runs (16 atoms, 128 k-points, spin-polarised, light settings): 1.8 to 2.0 h each on 16 vCPUs (Intel Xeon).", "VASP, check of an input that wasn't run, unfinished: 1 s on 16 vCPUs (Intel Xeon).", "VASP, r²SCAN single point with band energies (8 atoms, 432 k-points, bands at 69 k-points, spin-polarised): 1.9 min on 16 vCPUs (AMD EPYC).", "Together these used 114 vCPU-hours."]}}